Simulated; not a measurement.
{"formula": "Te", "space_group": "R-3", "property": "orbital make-up of the electronic states", "method": {"name": "r²SCAN+rVV10, with Löwdin's projections of the states", "program": "our DFT code", "known_error": "In our tests on 61 crystals, our DFT code and VASP agreed within 0.05 eV on a centre and 1 point on a share nine times in ten, but another choice of orbitals often changes a share by 10 to 60% of itself, and typically moves a centre by 0.1 eV, or by 0.3 for an early metal's d and 0.7 for a metal's p."}, "notes": ["Our DFT code projects the states on free atoms' orbitals, made orthogonal by Löwdin's method, and our own script averages over energy, so counts and shares are approximate.", "A shell's centre is the mean energy of the middle 80% of its filled states, over all its element's atoms, and its marks are the means around their 10% and 90% points. Its count includes its share of the bonds, so a formally empty shell has one too.", "Energies are from the valence-band top, and states are counted down to −17 eV. A shell may have gaps between its marks, so its centre is a mean and needn't be a level. Weight in a distant band can pull a mark far out, and the centre too.", "The shares of the highest filled and the lowest empty state are means over any states that are degenerate with them. Those within 0.3 eV can differ, since a flatter band nearby can outweigh that state.", "The rest of the states lies in shells that aren't named, such as most elements' outer s, or in no orbital, as between the atoms.", "These states are calculated without spin–orbit coupling, which would split Te 5p.", "The remaining notes are on the crystal's structure and ground state.", "Without spin–orbit coupling, a narrow gap in r²SCAN+rVV10 of a compound of Sb, Te, Hg or Tl can be too wide as well as too narrow."], "structure": {"cell": {"a": 12.228, "c": 4.813}, "sites": [["Te", "18f", 0.0377, 0.2191, 0.1476]], "relaxed_in": "r²SCAN+rVV10", "starting_structure": "a calculated one from the Alexandria database"}, "values": {"filled_shells": {"Te 5s": {"electrons_per_atom": 1.9, "centre_eV": -11.23, "lower_mark_eV": -13.2, "upper_mark_eV": -6.5}, "Te 5p": {"electrons_per_atom": 4.0, "centre_eV": -2.9, "lower_mark_eV": -6.4, "upper_mark_eV": -0.7}}, "shares_within_0.3_eV_of_the_valence_band_top_percent": {"Te 5p": 94, "Te 5s": 4, "the rest": 2}, "shares_within_0.3_eV_of_the_conduction_band_bottom_percent": {"Te 5p": 88, "Te 5s": 8, "the rest": 4}, "shares_of_the_highest_filled_state_percent": {"Te 5p": 93, "Te 5s": 5, "the rest": 2}, "shares_of_the_lowest_empty_state_percent": {"Te 5p": 85, "Te 5s": 12, "the rest": 3}}, "ground_state": {"method": "r²SCAN+rVV10", "program": "our DFT code", "energy_above_hull_meV_per_atom": 27, "magnetic_order": "none"}, "notes_on_the_results": {"notes": ["The remaining notes are on the crystal's structure and ground state.", "The crystal lies 27 meV per atom above another structure of this formula, a measured one (COD 9008580) in space group P3_221, whose strongest bonds, judged by their lengths, form chains."]}, "run_times": {"this_property": ["Our DFT code, r²SCAN+rVV10 single point with density of states (6 atoms, 7×7×7 k-mesh, 13×13×13 k-mesh for the density of states): 15 s on 16 vCPUs (AMD EPYC)."]}}